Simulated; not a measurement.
{"formula": "HfMnB4", "space_group": "P6/mmm", "property": "magnetic moments under pressure", "method": {"name": "r²SCAN, from cells of slightly less and more volume with the shape and atoms relaxed, at 0 K", "program": "dft", "known_error": "In our tests of r²SCAN on three strongly magnetic metals, the net moment's fall with pressure was within 12% of the measured one in two of them, but three times too small in YFe₂, and in 29 crystals whose d ln m/d ln V was 1 or more, another meta-GGA found no magnetic order in half, and typically differed by a factor of two in the rest."}, "notes": ["The values leave out spin–orbit coupling.", "The remaining notes are on the crystal's structure and ground state.", "r²SCAN can give a metal moments that are too large, or that the real one lacks, and can choose the wrong order."], "structure": {"cell": {"a": 3.082, "c": 6.459}, "sites": [["Hf", "1a", 0, 0, 0], ["Mn", "1b", 0, 0, 0.5], ["B", "4h", "1/3", "2/3", 0.268]], "relaxed_in": "r²SCAN", "starting_structure": "a calculated one from the Open Quantum Materials Database"}, "values": {"log_moment_slope_with_log_volume": 1.22, "hydrostatic_bulk_modulus_GPa": 221}, "ground_state": {"method": "r²SCAN", "program": "dft", "energy_above_hull_meV_per_atom": 30, "magnetic_order": "antiferromagnetic"}, "notes_on_the_results": {"notes": ["With 2% less and more volume (steps of 0.02 in ln V), and the shape and atoms relaxed, in the same magnetic order, the pressure changes by +4.63 and −4.21 GPa, which is a bulk modulus of 221 GPa. Each 1% of volume changes a by 0.25% and c by 0.49%.", "The integral of the spin density's size, which is 0.58 μB per atom, changes by −2.43% when squeezed and by +2.46% when stretched, so d ln m/d ln V is 1.22."]}, "run_times": {"this_property": ["r²SCAN relaxation in a fixed cell, 5 runs (12 atoms, 1,024 k-points, spin-polarised): from 14 s (1 step) to 33 s (3 steps) on 16 vCPUs (Intel Xeon), summing to 1.9 min."]}}